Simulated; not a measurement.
{"formula": "CsEr6CI12", "space_group": "R-3", "property": "lattice thermal conductivity", "of": {"temperature_K": 600}, "method": {"name": "the phonons' Boltzmann equation with three-phonon, four-phonon and isotope scattering but none by spins, and wave-like tunnelling between branches, on forces from r²SCAN+rVV10", "program": "Our DFT code, phono3py 4.13 and FourPhonon 1.3, with our own scripts for the force constants", "known_error": "In our test of r²SCAN near 300 K on 7 crystals with such strongly damped phonons, it was typically a factor of 1.4 from the measured value, and mostly too low. None of those was a metal or a magnet, or held hydrogen."}, "notes": ["The conductivity is a mean over directions, for the perfect lattice as it is at 0 K, whether or not that survives to this temperature.", "The forces are those of the antiferromagnetic state that was calculated, at 0 K. Heat that the spins carry is left out, and so is their scattering of phonons. That scattering would lower the lattice's part, above all where the spins are disordered. In our test at 300 K, MnF₂, MnO and MnTe, and NiO and Fe₂O₃ with a U, came out at 0.7 to 1.4 times their measured conductivities, but Cr₂O₃ at 3.4 times.", "The strongest bonds set the cubic forces' share, which says little of a loosely held atom.", "The carriers' medians are weighted by the heat that each mode carries, and that of the free path needn't be the product of the other two. These medians follow whichever modes still carry the heat, so more scattering can raise them.", "Branches are counted from the lowest at each wavevector.", "The phonons' mesh has 441 wavevectors, and a listed mode's share of the heat is that of all its equivalent wavevectors together. The modes nearest Γ also stand for the longer waves that the mesh misses, so their shares, and those of the lowest frequencies, depend on the mesh. The four-phonon rates are sampled at random, so the lifetime and share of a mode that is scattered mostly that way can be far off.", "Tunnelling between branches is in the conductivity, and is left out of the shares of the heat and of the medians.", "The 4f levels of Er, which scatter phonons and hold heat in a real crystal, are left out.", "An element's sites are numbered in the order in which the structure lists them.", "The heat capacity and the diffusivity too are the vibrations' alone.", "Wavevectors q are in the reciprocal axes of the conventional cell.", "Our tests of these vibrations against measurement had no crystal with a partly filled 4f shell in the core.", "The values leave out spin–orbit coupling.", "The remaining notes are on the crystal's structure and ground state.", "Er is calculated as trivalent, with its 4f electrons held in the core, so their moment and levels are left out. Its PAW file is pslibrary's, regenerated with an added f projector that was set by agreement with VASP.", "The ground state's values with spin–orbit coupling are our DFT code's without it, plus the changes that VASP finds in r²SCAN, since our DFT code can't add it with our PAW files that hold 4f electrons in the core.", "r²SCAN+rVV10 can choose the wrong magnetic order, or give one to a crystal that really has none."], "caution": "Some of these results are doubtful; see the notes after them.", "structure": {"cell": {"a": 10.992, "c": 20.319}, "sites": [["Cs", "3a", 0, 0, 0], ["Er", "18f", 0.041, 0.2014, 0.43], ["C", "3b", 0, 0, 0.5], ["I", "18f", 0.0471, 0.241, 0.6707], ["I", "18f", 0.049, 0.2362, 0.1647]], "relaxed_in": "r²SCAN+rVV10", "starting_structure": "a measured one from the Crystallography Open Database"}, "values": {"conductivity_W_per_m_K": 0.3, "conductivity_by_axis_W_per_m_K": {"a": 0.28, "b": 0.28, "c": 0.34}, "isotopically_pure_conductivity_W_per_m_K": 0.3, "conductivity_in_100_nm_grains_W_per_m_K": 0.27, "conductivity_by_axis_within_one_100_nm_grain_W_per_m_K": {"a": 0.25, "b": 0.25, "c": 0.31}, "frequency_below_which_heat_is_carried_in_100_nm_grains_cm-1": {"50%": 21, "90%": 62}, "percent_of_heat_by_the_lowest_three_branches_in_100_nm_grains": 77, "lattice_thermal_diffusivity_mm2_per_s": 0.26, "isochoric_heat_capacity_MJ_per_m3_K": 1.16, "heat_carriers": {"median_free_path_nm": 10, "median_speed_km_per_s": 1.4, "median_lifetime_ps": 6.8, "percent_of_heat_capacity_that_carries_half_the_heat": 0.56}, "frequency_below_which_heat_is_carried_cm-1": {"50%": 19, "90%": 58}, "percent_of_heat_by_frequency_cm-1": {"0 to 10": 10, "10 to 20": 41, "20 to 30": 26, "30 to 40": 5, "40 to 50": 3, "50 to 60": 5, "60 to 70": 2, "70 to 80": 1, "80 to 90": 1, "90 to 100": 2, "over 100": 4}, "percent_of_heat_by_branch": {"1": 25, "2": 30, "3": 25, "4": 1, "5": 1, "6": 1, "7 to 60": 17}, "modes_that_carry_the_most_heat": [{"branch": 3, "at": "q = (1/7, 0, 0)", "equivalent_wavevectors": 6, "frequency_cm-1": 12, "speed_km_per_s": 2.4, "lifetime_ps": 18, "percent_of_heat": 6.9}, {"branch": 2, "at": "q = (1/7, 0, 0)", "equivalent_wavevectors": 6, "frequency_cm-1": 8, "speed_km_per_s": 1.6, "lifetime_ps": 26, "percent_of_heat": 4.6}, {"branch": 1, "at": "q = (1/7, 0, 0)", "equivalent_wavevectors": 6, "frequency_cm-1": 8, "speed_km_per_s": 1.5, "lifetime_ps": 25, "percent_of_heat": 3.5}, {"branch": 3, "at": "q = (0, 0, 1/3)", "equivalent_wavevectors": 2, "frequency_cm-1": 15, "speed_km_per_s": 2.6, "lifetime_ps": 18, "percent_of_heat": 3.4}, {"branch": 3, "at": "q = (0, 1/7, 1/3)", "equivalent_wavevectors": 6, "frequency_cm-1": 19, "speed_km_per_s": 2.4, "lifetime_ps": 8.4, "percent_of_heat": 3.1}, {"branch": 2, "at": "q = (1/7, 0, 1/3)", "equivalent_wavevectors": 6, "frequency_cm-1": 11, "speed_km_per_s": 1.5, "lifetime_ps": 20, "percent_of_heat": 2.9}, {"branch": 3, "at": "q = (1/7, 0, 1/3)", "equivalent_wavevectors": 6, "frequency_cm-1": 19, "speed_km_per_s": 2.4, "lifetime_ps": 6.9, "percent_of_heat": 2.4}, {"branch": 1, "at": "q = (0, 1/7, 1/3)", "equivalent_wavevectors": 6, "frequency_cm-1": 11, "speed_km_per_s": 1.5, "lifetime_ps": 17, "percent_of_heat": 2.4}], "heat_capacity_weighted_anharmonic_linewidth_percent_of_frequency": 6.9, "that_linewidth_without_four_phonon_scattering_percent": 3.1, "cubic_forces_at_classical_thermal_displacements_percent_of_harmonic": 29, "four_phonon_percent_of_heat_carrying_phonons_scattering": 19, "tunnelling_percent_of_conductivity": 33}, "ground_state": {"method": "r²SCAN+rVV10", "program": "our DFT code", "energy_above_hull_meV_per_atom": 3, "magnetic_order_without_4f_moments": "antiferromagnetic"}, "notes_on_the_results": {"notes": ["The force constants were fitted to the forces in 36 randomly displaced supercells, without the long-range forces of Born charges, which couldn't be calculated.", "The conductivity would be 21% higher without four-phonon scattering, and unchanged in the relaxation-time approximation.", "Our own correction for the longest sound waves, which phono3py's mesh samples poorly, gives 10% of the conductivity.", "The grains' walls are taken to scatter every phonon. The conductivity in grains includes 0.10 W/(m K) of tunnelling, which was calculated again with the walls' scattering added to the modes' widths. The values by axis within one grain include tunnelling.", "Tunnelling isn't calculated again for the mean values without four-phonon scattering and with one isotope of each element, but is held at 0.10 W/(m K).", "By the fitted force constants, the lowest optical mode at Γ is 38 cm⁻¹, moving the atoms mostly along c, with 88% of its kinetic energy on Cs; and the lowest mode of the waves that double the cell, at q = (1/2, 0, 1/2), is 23 cm⁻¹, with 56% of its kinetic energy on I (28% on I2 and 28% on I1) and 44% on Er. Under 40 cm⁻¹ the fit can be off by tens of cm⁻¹, and can hide a weak instability. A mode can be low because its atoms are heavy, so these shares needn't show which atom is held most loosely.", "At 600 K its phonons are strongly damped. Heat then also shifts their frequencies, which is left out, and can change the value by a third or more.", "A separate calculation of its harmonic spectrum, by frozen waves, found no imaginary mode at its own wavevectors.", "The remaining notes are on the crystal's structure and ground state.", "Where a spin is spread over several atoms, as here, the gap in r²SCAN+rVV10 was typically about half of HSE06's in our tests."]}, "run_times": {"this_property": ["Drawing of randomly displaced supercells: 2 s on 4 vCPUs (AMD EPYC).", "Our DFT code, r²SCAN+rVV10 single point, 38 runs (spin-polarised): from 75 s (120 atoms, 2 k-points) to 15 min (200 atoms, 2 k-points) on 16 vCPUs, summing to 3.3 h.", "Our DFT code, r²SCAN+rVV10 single point, 2 runs (200 atoms, 4 k-points, spin-polarised): 6.5 to 8.1 min each on 32 vCPUs (Intel Xeon).", "Our DFT code, PBEsol single point, 2 runs (40 atoms, spin-polarised): 64 s (16 k-points) and 1.8 min (32 k-points) on 16 vCPUs (Intel Xeon).", "Our DFT code, PBEsol relaxation (40 atoms, 16 k-points, spin-polarised, 9 steps): 7.6 min on 16 vCPUs (Intel Xeon).", "Our DFT code, PBEsol single point with band energies, 2 runs (40 atoms, 32 k-points, spin-polarised): 5.0 min (bands at 34 k-points) and 6.9 min (bands at 45 k-points) on 16 vCPUs (Intel Xeon).", "Our DFT code, PBEsol DFPT permittivity and Born charges with their ground state (40 atoms, 32 k-points, 144-point k-mesh for the field's response in a reduced basis, spin-polarised): 68 min on 32 vCPUs (Intel Xeon).", "Our DFT code, PBEsol DFPT permittivity and Born charges with their ground state, out of memory (40 atoms, 196 k-points, spin-polarised): 3.9 min on 32 vCPUs (Intel Xeon).", "phono3py and FourPhonon, phonon Boltzmann transport with three-phonon scattering and randomly sampled four-phonon processes, after a fit of force constants to given forces (20 atoms, 441 three-phonon q-points): 5.2 min on 16 vCPUs (AMD EPYC).", "Together these used 107 vCPU-hours."]}}